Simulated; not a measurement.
{"material": "amorphous SiO₂/largely crystalline HfO₂ with an oxide layer of 75% Sr and 25% La", "family": "dipole layers between amorphous silica and largely crystalline hafnia", "design": {"dopant": "La", "codopant": "Sr", "share": 75}, "added_cations_1e14_per_cm2": {"La": 1.81, "Sr": 5.44}, "method": "Learned potentials made this structure. NEP89 quenched the two films, and PET-MAD relaxed them, and then, with every mass set to 25 u, melted the middle of the stack at 5000 K, held it at 3200 K for 4.5 ps, cooled it to 1400 K in 9 ps and then to 100 K, and relaxed it. r²SCAN at 500 eV (PAW, Γ point, dipole correction) then relaxed it for up to 12 steps, towards 0.12 eV/Å. Atoms tagged 0 stayed where the potentials put them, and those tagged 2 moved as one body. The undoped stacks' and crystalline oxides' values were calculated beforehand in the DFT code, with the same PAW files. A threshold shift is the vacuum step of a blank, which is the same stack with a layer of HfO₂, less this stack's.", "check_against_measurements": "This method missed its check: for six elements, differences between mean shifts were 0.32 V off, where 0.25 was allowed and predicting no change gives 0.44. That supports a large change's direction, and not its size. The other quantities are unchecked. Measured with Sr alone, in other stacks: the most negative of five caps of unknown dose (Kirsch et al., Applied Physics Letters, 2008), whose shifts were 0.25 to 0.6 V in size (Sivasubramani et al., VLSI Symposium 2007).", "limits": "There is no silicon channel, gate metal or fixed charge, and the layer was put at the interface by hand. The potentials have no explicit long-range electrostatics. PET-MAD's energies favour large dipoles more than r²SCAN's do, so it probably exaggerates differences between layers. The slab's free faces can set its gap. The melt's height is fixed by an assumed volume for each oxide, which the added thickness mostly repeats.", "note": "This is one small glass. Its step scatters from glass to glass by 0.6 to 1.2 V, depending on the layer, so only the mean of many is a prediction. A state's shares are as the DFT code divides it among the atoms, and another division would give other shares.", "zero_of_the_shifts": "The blank only adds HfO₂ to HfO₂, which should shift nothing, yet its vacuum step lies 0.26 ± 0.05 V from that of the stack with no layer, for an unknown cause. So the zero of these shifts is unsure by about that much, and those from the blank were mostly more negative than the measured ones.", "threshold_shift_of_all_cells_V": {"mean": -1.017, "standard_error": 0.077, "cells": 128, "mean_from_the_stack_with_no_layer": -0.752}, "r2SCAN": {"vacuum_step_hafnia_less_silica_eV": -0.436, "slab_gap_eV": 3.993, "highest_filled_state_shares": {"O": 0.94, "Si": 0.02, "Hf": 0.01, "Sr": 0.02, "La": 0.02}, "lowest_empty_state_shares": {"O": 0.67, "Si": 0.27, "Hf": 0.0, "Sr": 0.05, "La": 0.01}, "threshold_shift_V": -0.539, "largest_force_left_eV_per_angstrom": 0.07, "dopants": {"La": {"effective_coordination_number": 5.2, "oxygen_bond_angstrom": 2.395, "share_of_its_oxygens_on_Si": 0.18, "share_of_its_oxygens_on_Hf": 0.73}, "Sr": {"effective_coordination_number": 4.85, "oxygen_bond_angstrom": 2.505, "share_of_its_oxygens_on_Si": 0.57, "share_of_its_oxygens_on_Hf": 0.48}}, "Si_O_Si_bridges": 43, "oxygens_on_one_Si": 10, "O_O_bonds": 0}, "structure_from_the_learned_potentials": {"cell_angstrom": [10.5, 10.5, 29.0], "elements": "O O O O O O Si O Si Si Si O O O O O Si Si Si O O O O O O Si Si Si O O O Si O O O O Si O O O O Si O O O O Si Si O O Si Si O O Si O O O O O Si Si Si Si O O O Si O O O Si O O Hf O O Hf O Hf O O O Hf O Hf O O O O Hf O Hf Hf Hf Hf O O O O O O Hf O O O Hf O Hf O O O O Hf O O Hf Hf O O O Hf O O Hf O Hf O O O Hf Hf O O O Hf Hf O O O O Hf O O Sr Sr O O O O Sr Sr O La O O Sr Sr O O La", "tags": "10111001101101000101001001100010000101111001000010001111001111100101010121112212222122111221211121121122211112112222121221122112211122122111222111111111111111111", "positions_angstrom": [[7.896, 2.676, 9.592], [5.072, 6.774, 6.319], [4.45, 6.91, 9.882], [8.158, 4.348, 11.623], [9.104, 6.661, 12.037], [7.881, 7.636, 5.982], [1.552, 8.604, 6.325], [5.936, 8.774, 10.575], [3.259, 5.791, 9.539], [4.148, 9.952, 6.157], [8.137, 0.297, 11.482], [3.448, 4.678, 10.736], [2.979, 3.093, 6.226], [4.607, 10.336, 12.389], [3.766, 5.393, 8.049], [9.77, 1.144, 8.414], [4.413, 2.364, 6.458], [5.768, 9.173, 12.155], [8.202, 1.289, 8.818], [10.175, 2.714, 14.222], [1.189, 4.68, 7.808], [5.832, 3.13, 6.15], [2.605, 8.65, 14.228], [2.469, 7.542, 7.189], [9.342, 5.638, 5.261], [0.704, 10.08, 11.435], [6.749, 10.376, 16.636], [9.357, 4.074, 5.708], [6.7, 7.83, 8.174], [0.802, 9.751, 7.188], [0.671, 9.917, 9.822], [0.252, 5.694, 8.669], [4.373, 0.968, 5.61], [9.897, 6.681, 7.669], [2.63, 5.498, 5.726], [7.11, 6.335, 10.197], [3.447, 0.871, 8.611], [7.673, 1.785, 12.0], [1.923, 0.561, 11.91], [5.782, 3.432, 10.987], [10.459, 9.151, 14.662], [7.42, 2.819, 6.43], [1.883, 1.278, 8.428], [4.601, 4.63, 13.144], [0.444, 3.66, 5.62], [4.423, 2.023, 8.046], [1.805, 4.212, 6.352], [0.62, 0.262, 8.427], [7.269, 9.836, 12.445], [3.784, 10.035, 7.75], [9.432, 7.019, 6.129], [6.34, 7.835, 6.596], [5.797, 4.869, 16.546], [9.658, 5.3, 9.773], [6.039, 7.442, 9.666], [1.664, 6.249, 9.576], [8.34, 2.939, 5.022], [7.462, 1.465, 7.363], [5.45, 7.919, 13.064], [3.826, 0.638, 10.133], [4.417, 3.813, 11.786], [8.512, 5.802, 10.873], [1.064, 8.351, 13.823], [3.541, 6.37, 6.774], [8.438, 3.956, 7.106], [7.859, 0.116, 9.888], [2.795, 9.296, 5.452], [7.347, 3.084, 11.053], [5.598, 9.187, 6.032], [3.763, 2.359, 12.179], [0.24, 7.899, 5.585], [3.514, 0.831, 11.697], [7.694, 3.112, 21.96], [6.432, 8.79, 19.785], [2.948, 6.745, 19.767], [7.274, 9.118, 15.736], [7.694, 10.113, 21.961], [3.856, 1.358, 22.457], [1.24, 8.028, 19.821], [1.19, 6.607, 23.552], [7.738, 1.36, 23.917], [10.222, 6.609, 22.158], [10.221, 3.109, 22.16], [6.99, 2.754, 19.859], [2.485, 4.858, 23.928], [1.191, 3.107, 23.553], [1.252, 1.738, 19.486], [10.248, 10.144, 19.029], [8.842, 1.421, 20.331], [7.738, 4.86, 23.916], [6.445, 3.107, 23.547], [8.469, 5.769, 15.24], [9.108, 4.858, 22.445], [2.966, 2.91, 19.743], [7.002, 6.794, 19.907], [8.09, 10.043, 19.805], [0.044, 1.358, 23.973], [5.096, 6.668, 19.209], [8.172, 6.934, 18.339], [5.298, 1.357, 23.978], [5.042, 2.941, 19.099], [3.67, 1.1, 20.361], [1.191, 10.107, 23.553], [0.044, 4.859, 23.974], [2.444, 6.611, 21.971], [3.129, 6.285, 17.77], [4.851, 4.86, 18.276], [9.063, 5.174, 20.325], [0.989, 2.57, 15.649], [10.22, 10.108, 22.162], [1.459, 4.547, 15.465], [10.434, 1.004, 16.56], [4.969, 10.108, 22.165], [6.444, 6.607, 23.546], [2.485, 1.361, 23.93], [5.297, 8.357, 23.978], [4.823, 10.052, 19.377], [9.108, 1.358, 22.445], [8.156, 2.694, 18.264], [2.443, 3.112, 21.97], [7.695, 6.612, 21.96], [10.18, 6.63, 19.569], [8.935, 8.212, 20.39], [2.486, 8.36, 23.927], [3.857, 8.358, 22.456], [10.481, 6.423, 17.543], [1.521, 5.112, 17.374], [5.298, 4.858, 23.978], [7.737, 8.359, 23.915], [6.714, 4.776, 19.311], [1.633, 10.081, 19.876], [9.978, 1.667, 18.399], [0.043, 8.357, 23.975], [4.969, 3.108, 22.165], [2.989, 3.664, 17.869], [6.445, 10.107, 23.547], [9.108, 8.358, 22.445], [3.729, 8.578, 20.392], [6.358, 0.828, 19.87], [2.879, 10.014, 18.413], [4.969, 6.607, 22.164], [3.856, 4.857, 22.457], [2.443, 10.114, 21.971], [3.683, 4.82, 20.341], [9.496, 8.611, 16.797], [3.312, 6.779, 12.775], [1.308, 5.395, 19.526], [7.958, 10.431, 17.802], [0.951, 8.696, 12.176], [0.155, 3.454, 17.482], [3.133, 10.064, 16.026], [6.441, 6.948, 15.03], [6.646, 1.204, 15.714], [9.953, 5.129, 13.708], [5.312, 10.07, 17.383], [1.027, 6.73, 13.781], [4.83, 2.944, 15.161], [8.888, 0.652, 14.506], [2.743, 1.765, 15.302], [9.716, 0.183, 11.865], [8.359, 4.81, 17.285]]}, "structure_after_r2SCAN": {"cell_angstrom": [10.5, 10.5, 29.0], "elements": "O O O O O O Si O Si Si Si O O O O O Si Si Si O O O O O O Si Si Si O O O Si O O O O Si O O O O Si O O O O Si Si O O Si Si O O Si O O O O O Si Si Si Si O O O Si O O O Si O O Hf O O Hf O Hf O O O Hf O Hf O O O O Hf O Hf Hf Hf Hf O O O O O O Hf O O O Hf O Hf O O O O Hf O O Hf Hf O O O Hf O O Hf O Hf O O O Hf Hf O O O Hf Hf O O O O Hf O O Sr Sr O O O O Sr Sr O La O O Sr Sr O O La", "tags": "10111001101101000101001001100010000101111001000010001111001111100101010121112212222122111221211121121122211112112222121221122112211122122111222111111111111111111", "positions_angstrom": [[7.892, 2.682, 9.57], [5.072, 6.774, 6.319], [4.448, 6.931, 9.847], [8.143, 4.337, 11.593], [9.073, 6.662, 12.022], [7.881, 7.636, 5.982], [1.552, 8.604, 6.325], [5.934, 8.765, 10.589], [3.258, 5.811, 9.543], [4.148, 9.952, 6.157], [8.113, 0.294, 11.47], [3.448, 4.704, 10.742], [2.979, 3.093, 6.226], [4.591, 10.335, 12.386], [3.766, 5.393, 8.049], [9.77, 1.144, 8.414], [4.413, 2.364, 6.458], [5.753, 9.17, 12.166], [8.202, 1.289, 8.818], [10.247, 2.647, 14.158], [1.189, 4.68, 7.808], [5.832, 3.13, 6.15], [2.539, 8.642, 14.228], [2.469, 7.542, 7.189], [9.342, 5.638, 5.261], [0.679, 10.071, 11.419], [6.78, 10.417, 16.614], [9.357, 4.074, 5.708], [6.7, 7.83, 8.174], [0.802, 9.751, 7.188], [0.664, 9.904, 9.805], [0.252, 5.694, 8.669], [4.373, 0.968, 5.61], [9.897, 6.681, 7.669], [2.63, 5.498, 5.726], [7.092, 6.318, 10.178], [3.447, 0.871, 8.611], [7.638, 1.783, 11.971], [1.902, 0.549, 11.883], [5.763, 3.425, 10.94], [10.386, 9.096, 14.61], [7.42, 2.819, 6.43], [1.883, 1.278, 8.428], [4.616, 4.564, 13.142], [0.444, 3.66, 5.62], [4.423, 2.023, 8.046], [1.805, 4.212, 6.352], [0.62, 0.262, 8.427], [7.254, 9.837, 12.442], [3.784, 10.035, 7.75], [9.432, 7.019, 6.129], [6.34, 7.835, 6.596], [5.772, 4.941, 16.53], [9.649, 5.295, 9.76], [6.036, 7.444, 9.668], [1.658, 6.252, 9.557], [8.34, 2.939, 5.022], [7.462, 1.465, 7.363], [5.445, 7.934, 13.103], [3.825, 0.598, 10.121], [4.408, 3.794, 11.766], [8.496, 5.799, 10.858], [1.014, 8.318, 13.782], [3.541, 6.37, 6.774], [8.438, 3.956, 7.106], [7.837, 0.114, 9.872], [2.795, 9.296, 5.452], [7.326, 3.08, 11.026], [5.598, 9.187, 6.032], [3.717, 2.354, 12.105], [0.24, 7.899, 5.585], [3.492, 0.811, 11.68], [7.634, 3.161, 21.927], [6.403, 8.84, 19.756], [2.913, 6.796, 19.73], [7.379, 9.184, 15.723], [7.633, 10.162, 21.928], [3.795, 1.407, 22.425], [1.209, 8.076, 19.749], [1.13, 6.656, 23.52], [7.678, 1.409, 23.885], [10.162, 6.658, 22.126], [10.161, 3.158, 22.128], [6.951, 2.806, 19.83], [2.425, 4.907, 23.896], [1.13, 3.156, 23.52], [1.233, 1.782, 19.441], [10.234, 10.195, 19.015], [8.81, 1.475, 20.301], [7.677, 4.908, 23.883], [6.384, 3.156, 23.514], [8.452, 5.542, 15.118], [9.047, 4.907, 22.412], [2.942, 2.951, 19.709], [6.974, 6.843, 19.859], [8.06, 10.092, 19.793], [-0.016, 1.407, 23.94], [5.048, 6.733, 19.176], [8.114, 6.997, 18.27], [5.238, 1.406, 23.946], [5.005, 2.985, 19.063], [3.617, 1.122, 20.319], [1.13, 10.156, 23.52], [-0.017, 4.908, 23.942], [2.384, 6.66, 21.939], [3.077, 6.324, 17.733], [4.81, 4.919, 18.254], [9.008, 5.237, 20.28], [1.008, 2.548, 15.63], [10.16, 10.156, 22.129], [1.452, 4.537, 15.419], [10.419, 1.0, 16.532], [4.908, 10.156, 22.133], [6.384, 6.655, 23.514], [2.425, 1.41, 23.897], [5.237, 8.405, 23.945], [4.808, 10.09, 19.341], [9.048, 1.407, 22.413], [8.126, 2.746, 18.247], [2.382, 3.161, 21.937], [7.635, 6.66, 21.927], [10.157, 6.674, 19.54], [8.893, 8.249, 20.351], [2.425, 8.409, 23.894], [3.797, 8.406, 22.423], [10.45, 6.456, 17.502], [1.479, 5.133, 17.334], [5.237, 4.906, 23.945], [7.676, 8.408, 23.882], [6.662, 4.826, 19.292], [1.648, 10.131, 19.834], [9.95, 1.702, 18.377], [-0.017, 8.405, 23.942], [4.908, 3.156, 22.133], [2.961, 3.715, 17.84], [6.384, 10.155, 23.515], [9.048, 8.406, 22.412], [3.664, 8.648, 20.354], [6.324, 0.879, 19.831], [2.866, 10.055, 18.338], [4.909, 6.656, 22.131], [3.795, 4.906, 22.424], [2.382, 10.163, 21.938], [3.647, 4.87, 20.304], [9.628, 8.767, 16.874], [3.337, 6.691, 12.959], [1.269, 5.431, 19.488], [7.96, 10.518, 17.794], [0.908, 8.684, 12.143], [0.142, 3.469, 17.44], [3.216, 10.053, 15.975], [6.609, 7.004, 15.016], [6.638, 1.228, 15.674], [9.988, 5.027, 13.636], [5.349, 10.076, 17.349], [1.013, 6.699, 13.713], [4.86, 2.98, 15.217], [8.889, 0.626, 14.481], [2.767, 1.759, 15.294], [9.696, 0.198, 11.832], [8.34, 4.846, 17.275]]}, "run_times": ["melt and quench of 2 cells with the learned potential PET-MAD, 64 runs (161 atoms): 2,054 to 5,359 s each on 4 vCPUs (AMD EPYC, Intel Xeon).", "r²SCAN relaxation, 128 runs (161 atoms): 134 to 1,491 s each on 16 vCPUs (AMD EPYC, Intel Xeon).", "HSE06 single point, 4 runs (161 atoms): 350 to 534 s each on 16 vCPUs (AMD EPYC)."]}